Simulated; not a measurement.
{"formula": "BaB2O4", "space_group": "R3c", "property": "dielectric response", "method": {"name": "r²SCAN perturbation theory, at 0 K", "program": "dft", "known_error": "In our tests against measurements, in r²SCAN, electronic permittivities of main-group and closed-shell compounds were typically 4% too high (65 crystals), and static ones under 20 were 4% off (85, mostly measured at room temperature)."}, "notes": ["The indices and the reflectance, at normal incidence, hold well below the gap and above the vibrations, and the polarisability is by Clausius and Mossotti's relation. A single permittivity is a mean over directions, and the single index and the reflectance follow from the mean electronic permittivity. The principal indices are listed lowest first, and the birefringence is their spread.", "Tensors have x along a and y in the plane of a and b, and a Born tensor is that of the atom at its site's listed position, with a row for each direction of the field. An element's sites are numbered in the structure's order.", "The listed frequencies are harmonic, at Γ and transverse, with each degenerate set given once. Stability away from Γ wasn't calculated.", "The static permittivity is for a cell that keeps its shape, so it leaves out any part from a piezoelectric strain.", "The remaining notes are on the crystal's structure and ground state.", "A real form can lie above another if it is made at high pressure or temperature. DFT can also misrank two forms, as r²SCAN puts rutile above anatase, and hcp Co above bcc.", "The gap in r²SCAN is typically 20 to 30% too narrow, by our tests."], "values": {"static_permittivity": 7.58, "electronic_permittivity": 2.69, "ionic_permittivity": 4.89, "refractive_index": 1.64, "principal_refractive_indices": [1.561, 1.679, 1.679], "birefringence": 0.118, "reflectance_below_the_gap": 0.059, "electronic_polarisability_Å3_per_formula_unit": 8.31, "static_permittivity_tensor": [[7.21, 0, 0], [0, 7.21, 0], [0, 0, 8.34]], "electronic_permittivity_tensor": [[2.82, 0, 0], [0, 2.82, 0], [0, 0, 2.44]], "born_charges_e": [{"site": "Ba", "mean": 2.66, "tensor": [[2.75, -0.04, -0.14], [0.16, 2.74, -0.08], [-0.09, -0.03, 2.48]]}, {"site": "B1", "mean": 2.06, "tensor": [[3.02, 0.25, 0.11], [0.26, 2.36, 0.04], [0.02, 0.01, 0.8]]}, {"site": "B2", "mean": 2.02, "tensor": [[2.87, 0.37, -0.08], [0.28, 2.41, -0.04], [0.01, 0.01, 0.77]]}, {"site": "O1", "mean": -1.6, "tensor": [[-2.61, -0.25, 0.04], [-0.26, -1.56, -0.03], [0.02, 0, -0.64]]}, {"site": "O2", "mean": -1.59, "tensor": [[-2.65, -0.04, -0.06], [-0.14, -1.49, 0.05], [-0.04, 0.02, -0.64]]}, {"site": "O3", "mean": -1.8, "tensor": [[-1.61, -0.4, -0.09], [-0.49, -2.32, -0.03], [-0.09, -0.1, -1.45]]}, {"site": "O4", "mean": -1.74, "tensor": [[-1.62, -0.28, 0.16], [-0.27, -2.3, 0.03], [0.17, 0.08, -1.32]]}], "infrared_active_frequencies_cm-1": [55, 69, 71, 81, 82, 85, 95, 99, 111, 119, 120, 138, 139, 141, 146, 149, 158, 170, 180, 187, 197, 203, 246, 256, 261, 375, 378, 385, 397, 478, 481, 487, 491, 599, 600, 618, 635, 668, 692, 693, 696, 717, 757, 783, 790, 961, 962, 972, 974, 1095, 1118, 1214, 1234, 1254, 1258, 1410, 1425, 1430, 1442, 1502, 1548], "permittivity_that_each_adds": [0.04, 0.13, 0.41, 0.03, 0.68, 0.0, 0.03, 0.1, 0.0, 0.02, 0.01, 0.0, 0.12, 0.01, 0.01, 0.04, 1.85, 0.03, 0.02, 0.09, 0.49, 0.09, 0.04, 0.01, 0.03, 0.03, 0.0, 0.03, 0.01, 0.0, 0.0, 0.0, 0.0, 0.0, 0.0, 0.0, 0.0, 0.0, 0.09, 0.0, 0.0, 0.0, 0.0, 0.0, 0.0, 0.0, 0.0, 0.01, 0.0, 0.0, 0.0, 0.01, 0.0, 0.04, 0.19, 0.01, 0.11, 0.01, 0.06, 0.0, 0.0], "other_optical_frequencies_cm-1": [66, 98, 112, 117, 127, 148, 175, 218, 244, 598, 606, 623, 635, 731, 737, 785, 791, 1095, 1118, 1525, 1539], "highest_polar_longitudinal_frequency_cm-1": 1548}, "measured": ["The measured refractive index is 1.539, for light of 1,045 nm polarised along c (quoted by Sun et al., Molecules, 2023).", "The measured refractive index is 1.655, for light of 1,045 nm polarised in the basal plane (quoted by Sun et al., Molecules, 2023).", "An index that is measured with visible or near-infrared light lies above its long-wavelength limit, and the more so the nearer the light is to the gap.", "Measured: refractive index 1.67 (single crystal).", "Measured: refractive index 1.66 (β, single crystal).", "Measured: size of the birefringence 0.11 (β).", "Measured: size of the birefringence 0.118 (beta).", "Measured: static permittivity 8.1 (β, single crystal, along c, unclamped (constant stress)).", "Measured: static permittivity 6.7 (single crystal, in the basal plane, low frequency)."], "structure": {"cell": {"a": 12.57, "c": 12.701}, "sites": [["Ba", "18b", 0.0032, 0.3601, 0], ["B", "18b", 0.1232, 0.0221, 0.1382], ["B", "18b", 0.1296, 0.0426, 0.8761], ["O", "18b", 0.0218, 0.1186, 0.6357], ["O", "18b", 0.0413, 0.1241, 0.3782], ["O", "18b", 0.1417, 0.4288, 0.8116], ["O", "18b", 0.1696, 0.4177, 0.5374]], "relaxed_in": "r²SCAN", "starting_structure": "a measured one from the Crystallography Open Database"}, "ground_state": {"method": "r²SCAN", "program": "dft", "energy_above_hull_meV_per_atom": 8, "magnetic_order": "none"}, "notes_on_the_results": {"notes": ["Of the 4.89 that the ions add to the mean permittivity, 1.85 comes from the vibration at 158 cm⁻¹ (kinetic energy 55% O, 33% Ba and 12% B), 0.68 from that at 82 cm⁻¹ (49% Ba, 39% O and 13% B) and 0.49 from that at 197 cm⁻¹ (88% O). The lowest vibration that adds 0.1 or more is at 69 cm⁻¹ (59% Ba and 32% O), and adds 0.13. The polar vibrations' mean frequency, weighted by what each adds and taken over inverse squares, is 121 cm⁻¹.", "The lowest optical vibration's kinetic energy is 62% O and 30% Ba, and the highest one's 75% B and 25% O.", "The remaining notes are on the crystal's structure and ground state.", "The crystal lies 8 meV per atom above another structure of this formula, one from our own calculations in space group P2_1/c."]}, "run_times": {"this_property": ["r²SCAN DFPT Γ-point phonons, permittivity and Born charges with their ground state (42 atoms, 3×3×3 k-mesh, further k-points of its own for the field's response): 3.2 min on 16 vCPUs (AMD EPYC)."]}}